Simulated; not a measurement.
{"film": "amorphous In–Ga–Zn oxide (In:Ga:Zn = 1:2:1)", "defect": "one added H", "method": "Plane-wave PAW DFT in VASP 6.6.1, with the potentials In_d, Ga_d_GW, Zn, O and H, at 450 eV, in a periodic amorphous cell of about 72 metal atoms, made self-consistent at the one k-point (¼, ¼, ¼). Each run begins with a rough one in PBEsol, which in a charged cell gives a BRMIX warning, as it starts from neutral atoms. Every run is a single point at a structure that r²SCAN relaxed in our DFT code, in a cell that a learned potential had quenched. A defect's structure is a minimum from a search about one site. It needn't be the lowest there, nor its charge the stable one. The cell has one defect for about 100 O, and a uniform background cancels any charge. Its O are matched to the perfect film's by the least movement, which also names any vacant site, and a distance from the defect is from the nearest of that site and its H. r²SCAN and LAK are meta-GGAs, and HSE06 is a screened hybrid. A quadrupole coupling, as NMR sees it, is C_Q = eQV_zz/h, where V_zz is the largest principal value in size of the electric field gradient at the nucleus, with the atoms at rest and no spin. η is that tensor's asymmetry, from 0 to 1, and near 1 the sign of C_Q means little. Q is 2.85783 for ²H, −25.58 for ¹⁷O, 772 for ¹¹⁵In, 107 for ⁷¹Ga and 122 for ⁶⁷Zn, in mb (Pyykkö, Mol. Phys. 116, 1328, 2018), the last good to 8%. The cores are frozen, so their polarisation is left out. The atoms described are any H, any hydroxyl's O, the nearest metal to any H on metal and, where electrons are trapped, the nearby metal or pair of metals whose spheres gain most s electrons in r²SCAN. Beside an H, those must also match the metals that hold the electrons in our DFT code. If that leaves no O or no metal, the most changed one is added, which is that within 4 Å whose 1s level the defect moves most, up or down. In, Ga and Zn count as bonded to O within 2.65, 2.35 and 2.5 Å, and to H within 2.45, 2.2 and 2.25, and H to O within 1.3.", "film's_making": "The film is modelled by 8 cubic, periodic and stoichiometric cells of 171 atoms, with no surface and no hydrogen of their own. A learned potential cooled each from a melt, at 10 K/ps from 1,900 to 700 K, at no pressure. r²SCAN relaxed the cells to zero pressure, though a cube keeps a shear stress of about 1 GPa, and aged them: it put a vacancy (neutral, and +2) or a proton at each O, or a hydride beside each metal atom, relaxed, undid that and relaxed again, and kept any form that was over 0.04 eV lower with no O–O or metal–metal bond. A wider search can still find lower ones. A sputtered or ALD film isn't made so, and its structure may differ.", "known_errors": "Against PySCF's r²SCAN with all electrons in 11 small molecules, the gradients at In, Ga and Zn were on average 10 to 12% too small with the usual potentials, and 2 to 4% with semicore ones, which free the next s and p shells. With either they were about 4% too small at O, and 3% too large at H. In four cells of amorphous InGaZnO₄, semicore potentials raised In's by 10%, Ga's by 9% and Zn's by 4%. No value here is corrected for that. In five defects' cells with the usual potentials, a cutoff of 600 eV or four k-points moved an element's in r²SCAN by under 1% on average. No larger cell was tried, and no second code has repeated a film.", "lab_check": "Against seven measured couplings of Zn, Ga and O in crystalline oxides and hydroxides, r²SCAN's median miss was 20%, which misses our bar of 15%, LAK's 20% and HSE06's 18%. r²SCAN's were 20 to 26% too small at three Ga, 43% at the one Zn, and up to 17% too large at three O. With semicore potentials, which we tried afterwards, its median miss was 18%. We found none at In or H, or in a film.", "series": "Quadrupole couplings: added H atoms in amorphous In–Ga–Zn oxide (In:Ga:Zn = 1:2:1)", "cell": {"name": "cell 4, site 139", "atoms_with_no_defect": "In18 Ga36 Zn18 O99", "side_Å": 12.97, "film's_density_g/cm³": 5.66}, "charge": "+1", "hydrogen_is": "a hydroxyl", "atoms_within_4_Å_of_the_defect_or_described_below,_by_their_numbers_in_this_cell,_xyz_in_Å": "H 171: 0.00 0.00 0.00; O 76: -0.62 -0.70 -0.28; O 94: 1.69 0.75 -0.01; Ga 30: 0.73 -1.75 -1.24; Zn 57: -1.77 -1.17 1.20; Ga 36: 0.82 2.19 0.87; O 139: 1.56 -1.93 0.79; Zn 62: -1.75 -0.01 -2.08; Ga 45: 2.58 -0.45 1.22; O 155: -0.05 1.62 2.40; O 150: -0.42 2.96 -0.32; O 92: -0.18 -1.11 -2.82; Ga 42: 2.69 0.50 -1.61; O 153: 2.45 -1.36 -1.73; O 158: -2.84 1.32 -1.09; O 89: -3.04 0.13 1.75; O 165: -0.94 -2.49 2.44; O 126: 1.75 1.32 -2.90; Ga 26: -2.27 2.84 -0.36; O 108: 2.58 0.86 2.48; O 138: -0.98 1.39 -3.30; Ga 29: 0.92 -2.97 2.14; O 134: 0.60 -0.94 3.66; O 129: 0.31 -3.49 -1.60; In 4: -2.12 1.65 2.90; Ga 51: 0.45 0.26 -3.96", "nuclei": [{"nucleus": "²H of atom 171", "is": "a hydroxyl's H", "neighbours_(and_how_many_O_each_metal_has)": "nearest O at 0.978 and 1.85 Å; its O has Zn at 1.94 Å (4 O), Ga at 1.96 Å (5 O), Zn at 2.23 Å (5 O)", "C_Q_MHz": {"r²SCAN": 0.257, "LAK": 0.256, "HSE06": 0.258}, "η": {"r²SCAN": 0.06, "LAK": 0.06, "HSE06": 0.06}}, {"nucleus": "¹⁷O of atom 76", "is": "a hydroxyl's O", "neighbours_(and_how_many_O_each_metal_has)": "Zn at 1.94 Å (4 O), Ga at 1.96 Å (5 O), Zn at 2.23 Å (5 O); H at 0.978 Å", "from_the_defect_Å": 0.98, "in_the_perfect_film": "Ga at 1.83 Å (5 O), Zn at 1.86 Å (4 O), Zn at 2.00 Å (5 O)", "moved_from_there_Å": 0.1, "in_the_perfect_film_in_r²SCAN": {"C_Q_MHz": 4.03, "η": 0.79}, "C_Q_MHz": {"r²SCAN": -5.19, "LAK": -5.5, "HSE06": 5.24}, "η": {"r²SCAN": 0.99, "LAK": 0.89, "HSE06": 0.99}}, {"nucleus": "⁷¹Ga of atom 30", "is": "the most changed metal within 4 Å", "neighbours": "O at 1.83, 1.84, 1.93, 1.96 and 2.20 Å; nearest metal Ga at 3.01 Å", "from_the_defect_Å": 2.26, "in_the_perfect_film": "O at 1.83, 1.85, 1.86, 2.09 and 2.14 Å; nearest metal Ga at 2.97 Å", "moved_from_there_Å": 0.25, "in_the_perfect_film_in_r²SCAN": {"C_Q_MHz": -25.0, "η": 0.86}, "C_Q_MHz": {"r²SCAN": -11.7, "LAK": -11.9, "HSE06": -12.2}, "η": {"r²SCAN": 0.83, "LAK": 0.83, "HSE06": 0.81}}], "other_atoms_within_4_Å": {"columns": "the atom (and its neighbours), its distance from the defect in Å, C_Q in MHz in the perfect film in r²SCAN, the same here in r²SCAN, LAK and HSE06, and η here in r²SCAN", "rows": ["O 94 (Ga3) 1.85 6.04 -4.42 -4.22 -4.56 0.95", "Zn 57 (4 O) 2.44 25.5 21.5 21.7 21.7 0.47", "Ga 36 (4 O) 2.50 -4.9 7.2 7.3 7.6 0.94", "O 139 (Ga3) 2.61 5.79 5.96 5.55 6.14 0.30", "Zn 62 (5 O) 2.72 22.0 29.3 30.1 29.7 0.44", "Ga 45 (4 O) 2.89 24.4 31.9 32.0 32.7 0.58", "O 155 (InGa2) 2.90 4.89 4.52 4.19 4.76 0.54", "O 150 (InGa2) 3.00 5.77 5.66 5.31 5.87 0.65", "O 92 (Ga2Zn, was Ga3Zn) 3.04 -3.17 2.77 2.65 2.85 0.79", "Ga 42 (4 O) 3.18 -21.9 -24.6 -24.7 -25.7 0.35", "O 153 (Ga2Zn) 3.30 5.57 5.52 5.18 5.70 0.29", "O 158 (InGaZn) 3.32 4.33 4.61 4.19 4.81 0.77", "O 89 (In2Zn) 3.51 2.76 3.22 2.96 3.42 0.53", "O 165 (InGa2Zn) 3.61 -2.71 -2.56 -2.50 -2.60 0.47", "O 126 (InGa2) 3.63 6.67 6.78 6.36 6.98 0.28", "Ga 26 (4 O) 3.66 24.4 24.1 24.2 25.0 0.62", "O 108 (InGa2) 3.68 5.28 5.67 5.41 5.81 0.33", "O 138 (Ga2Zn) 3.71 5.62 5.28 4.92 5.46 0.76", "Ga 29 (4 O) 3.78 17.7 17.7 17.8 18.3 0.53", "O 134 (Ga2Zn) 3.83 3.16 2.46 2.28 2.59 0.91", "O 129 (InGa2) 3.85 4.37 4.80 4.38 5.09 0.28", "In 4 (6 O) 3.95 118 100 101 105 0.72", "Ga 51 (5 O) 4.00 -13.8 12.8 12.7 13.1 0.76"]}, "run_times": ["r²SCAN ground state, with core levels and field gradients, in VASP, 2 runs (171 to 172 atoms): 886 to 1,137 s each on 16 vCPUs (AMD EPYC).", "LAK ground state, with core levels and field gradients, in VASP (172 atoms): 990 s on 16 vCPUs (AMD EPYC).", "HSE06 ground state, with core levels and field gradients, in VASP (172 atoms): 3,525 s on 16 vCPUs (Intel Xeon)."]}